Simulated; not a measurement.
{"film": "amorphous In–Ga–Zn oxide (In:Ga:Zn = 1:1:2)", "defect": "one added H", "method": "Plane-wave PAW DFT in VASP 6.6.1, with the potentials In_d, Ga_d_GW, Zn, O and H, at 450 eV, in a periodic amorphous cell of about 72 metal atoms, made self-consistent at the one k-point (¼, ¼, ¼). Each run begins with a rough one in PBEsol, which in a charged cell gives a BRMIX warning, as it starts from neutral atoms. Every run is a single point at a structure that r²SCAN relaxed in our DFT code, in a cell that a learned potential had quenched. A defect's structure is a minimum from a search about one site. It needn't be the lowest there, nor its charge the stable one. The cell has one defect for about 100 O, and a uniform background cancels any charge. Its O are matched to the perfect film's by the least movement, which also names any vacant site, and a distance from the defect is from the nearest of that site and its H. r²SCAN and LAK are meta-GGAs, and HSE06 is a screened hybrid. A shift is a core electron's binding energy, as XPS sees it, less its element's mean in the perfect cell. An initial-state shift has no hole, and is that of the depth of r²SCAN's 1s level, for the metals too. A shift with the hole comes from the cost in total energy of taking an electron from one atom's O 1s, In 3d, Ga 2p or Zn 2p shell and out of the cell, while the valence electrons relax, without spin, and the atoms and the other core electrons are held. That cost less the 1s level's depth is set against its mean over eight O, or two atoms of that metal, drawn at random from the perfect cell, and the difference is added to the initial-state shift. A defect's cell is aligned with the perfect one on the levels of the half of the atoms that lie furthest from the defect. The atoms described are any hydroxyl's O, the nearest metal to any H on metal and, where electrons are trapped, the nearby metal or pair of metals whose spheres gain most s electrons in r²SCAN. Beside an H, those must also match the metals that hold the electrons in our DFT code. If that leaves no O or no metal, the most changed one is added, which is that within 4 Å whose 1s level the defect moves most, up or down. In, Ga and Zn count as bonded to O within 2.65, 2.35 and 2.5 Å, and to H within 2.45, 2.2 and 2.25, and H to O within 1.3.", "film's_making": "The film is modelled by 8 cubic, periodic and stoichiometric cells of 162 atoms, with no surface and no hydrogen of their own. A learned potential cooled each from a melt, at 30 K/ps from 1,900 to 700 K, at no pressure. Most compositions were cooled more slowly, but those like this one then tend to crystallise. r²SCAN relaxed the cells to zero pressure, though a cube keeps a shear stress of about 1 GPa, and aged them: it put a vacancy (neutral, and +2) or a proton at each O, or a hydride beside each metal atom, relaxed, undid that and relaxed again, and kept any form that was over 0.04 eV lower with no O–O or metal–metal bond. A wider search can still find lower ones. A sputtered or ALD film isn't made so, and its structure may differ.", "known_errors": "An initial-state shift can have the wrong sign beside a defect: in our first 450 or so defects, r²SCAN's hole added 0.4 to 1.0 eV at a hydroxyl, and took 0.3 to 1.0 eV from a metal with trapped electrons, 0.2 ± 0.1 from a hydride's metal and 0.1 ± 0.2 from an O beside a vacancy. Beside a charged defect that was alone, with no free carriers, the shifts would be roughly 0.2 eV higher for each positive charge and lower for each negative one, which can be 100% of them, and that isn't added. The few drawn atoms leave the zero of the shifts with a hole unsure by about 0.04 eV, or 8% of a shift of 0.5 eV. In five defects' cells, a cutoff of 600 eV or four k-points moved r²SCAN's shifts by at most 0.01 eV, or 2% of their mean size. Between gases, such shifts were within about 5% of those of PySCF with all electrons, though each metal had only two or three gases. No larger cell was tried, and no second code has repeated a film.", "lab_check": "Against hydroxyls' measured O 1s shifts in eight crystalline hydroxides and oxyhydroxides, r²SCAN's were 14% (0.16 eV) off on average, mostly too small, which passes our bar of 25%. LAK's and HSE06's were 12% off. In amorphous InGaZnO₄, ZnGa₂O₄ and ZnAl₂O₄, seven separations of O 1s from a metal's line, less the same in that metal's own oxide, were 92% (0.23 eV) off in r²SCAN, which misses that bar, though the sources themselves scatter by 0.1 to 0.3 eV. The shifts of metal–metal bonds in GaSe and InSe had the right sign and were 33% too small, but are too few for a test. No shift at a vacancy or a hydride was checked.", "series": "XPS shifts: added H atoms in amorphous In–Ga–Zn oxide (In:Ga:Zn = 1:1:2)", "cell": {"name": "cell 2, site 103", "atoms_with_no_defect": "In18 Ga18 Zn36 O90", "side_Å": 12.79, "film's_density_g/cm³": 5.67}, "charge": "−1", "hydrogen_is": "H on metal", "atoms_within_4_Å_of_the_defect_or_described_below,_by_their_numbers_in_this_cell,_xyz_in_Å": "H 162: 0.00 0.00 0.00; Ga 23: -1.08 0.96 0.93; In 16: 0.34 -1.13 -1.46; O 93: 1.82 0.47 -1.60; O 86: -2.33 0.62 -0.52; O 127: -0.87 -0.29 2.30; O 89: 0.42 2.06 1.60; O 85: 1.10 -2.40 0.35; Zn 67: 0.70 -1.47 2.18; O 88: -0.78 -0.03 -2.95; In 5: 3.04 0.49 0.03; O 100: 2.52 -0.59 1.86; Zn 53: -2.83 -1.15 -1.10; O 103: -1.42 -2.60 -1.38; O 111: -0.34 3.11 -1.19; In 12: -1.69 1.71 -2.39; Zn 62: 1.09 3.23 0.09; Zn 66: 1.85 1.21 2.69; O 77: -2.19 2.52 1.28; O 110: -3.04 -2.04 0.79; O 73: 0.75 -2.05 -3.30; Ga 26: 2.94 -2.64 0.41", "about_this_form": ["This form came from a search for H on metal, which usually isn't the lowest at this charge: in r²SCAN a hydroxyl beside a metal–metal bond is often lower."], "atoms": [{"line": "O 1s of atom 85", "is": "the most changed O within 4 Å", "neighbours_(and_how_many_O_each_metal_has)": "Ga at 1.86 Å (4 O), Zn at 2.02 Å (4 O), Zn at 2.10 Å (4 O), In at 2.34 Å (5 O)", "from_the_defect_Å": 2.66, "in_the_perfect_film": "Ga at 1.95 Å (5 O), Zn at 2.07 Å (4 O), In at 2.13 Å (6 O), Zn at 2.16 Å (4 O)", "moved_from_there_Å": 0.38, "initial-state_shift_in_r²SCAN_eV": 0.61, "of_which_the_change_from_the_perfect_film_eV": 0.53, "shift_with_the_hole_eV": {"r²SCAN": 0.45, "LAK": 0.45, "HSE06": 0.47}}, {"line": "Ga 2p of atom 23", "is": "the nearest metal to an H on metal", "neighbours": "O at 1.87, 1.95, 1.95 and 1.98 Å; H at 1.72 Å; nearest metal Zn at 2.90 Å", "from_the_defect_Å": 1.72, "in_the_perfect_film": "O at 1.82, 1.83, 1.87 and 1.90 Å; nearest metal Zn at 2.77 Å", "moved_from_there_Å": 0.18, "initial-state_shift_in_r²SCAN_eV": 0.26, "of_which_the_change_from_the_perfect_film_eV": 0.2, "shift_with_the_hole_eV": {"r²SCAN": 0.01, "LAK": 0.03, "HSE06": 0.0}}], "other_atoms_within_4_Å": {"columns": "the atom (and its neighbours), its distance from the defect in Å, its initial-state shift in r²SCAN, and the change in that from the perfect film, in eV", "rows": ["In 16 (5 O and 1 H, was 6 O) 1.88 0.21 0.59", "O 93 (In2Ga) 2.46 -0.04 -0.27", "O 86 (In2GaZn) 2.47 0.11 0.04", "O 127 (GaZn2) 2.48 0.05 -0.12", "O 89 (GaZn3) 2.64 0.25 -0.21", "Zn 67 (4 O) 2.72 0.26 0.08", "O 88 (In2Ga) 3.05 -0.70 0.36", "In 5 (5 O) 3.08 0.18 0.02", "O 100 (InZn3) 3.19 0.13 0.02", "Zn 53 (4 O, was 5 O) 3.25 0.16 0.34", "O 103 (InGaZn2) 3.27 0.29 0.37", "O 111 (In2Zn2) 3.35 0.01 0.19", "In 12 (6 O) 3.39 -0.14 0.10", "Zn 62 (3 O) 3.41 0.41 0.05", "Zn 66 (4 O) 3.48 0.58 -0.04", "O 77 (InGaZn2) 3.58 0.10 -0.16", "O 110 (Ga2Zn) 3.74 -0.07 0.08", "O 73 (InGaZn2) 3.96 -0.38 0.33", "Ga 26 (4 O, was 5 O) 3.97 0.35 0.23"]}, "initial-state_shifts_in_r²SCAN_of_the_cell's_90_O": {"mean_change_from_the_perfect_film_of_the_12_within_4_Å_eV": 0.1, "greatest_eV": {"here": 0.81, "at_the_same_sites_in_the_perfect_film": 0.83}, "number_over_+0.8_eV": {"here": 2, "at_the_same_sites_in_the_perfect_film": 2}}, "rough_addition_to_the_shifts_beside_the_defect_if_it_were_alone,_with_no_background_or_free_carriers,_as_a_point_charge_in_the_film's_calculated_static_permittivity_eV": -0.23, "mean_seconds_for_one_hole_on_16_vCPUs,_with_the_last_two_starting_from_r²SCAN's_orbitals": {"the start in PBEsol": 218, "r²SCAN": 326, "LAK": 353, "HSE06": 2200}, "run_times": ["r²SCAN ground state, with core levels and field gradients, in VASP, 2 runs (162 to 163 atoms): 385 to 608 s each on 16 vCPUs (AMD EPYC, Intel Xeon).", "single points with a core hole in r²SCAN, then LAK, then HSE06, in VASP, 2 runs (163 atoms): 3,067 to 3,129 s each on 16 vCPUs (Intel Xeon).", "LAK ground state, with core levels and field gradients, in VASP (163 atoms): 698 s on 16 vCPUs (Intel Xeon).", "HSE06 ground state, with core levels and field gradients, in VASP (163 atoms): 2,680 s on 16 vCPUs (Intel Xeon)."]}